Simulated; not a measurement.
{"material": "A free film of monoclinic (P2₁/c) Hf0.5Zr0.5O2 with (-111) faces, 6 layers of cations thick, at its crystal's own lattice, bare, doped with 1 × (2 Y for Hf and 1 O vacancy) in the cell", "series": ["A free film of a compound in the phase monoclinic (P2₁/c) with (-111) faces, 6 layers of cations thick, at its crystal's own lattice, bare, doped with 1 × (2 Y for the host's cation and 1 O vacancy) in the cell. What changes is the compound.", "A free film of monoclinic (P2₁/c) Hf0.5Zr0.5O2 with (-111) faces, 6 layers of cations thick, at its crystal's own lattice, bare, doped with 1 × (a dopant's neutral group) in the cell. What changes is the dopant.", "A free film of monoclinic (P2₁/c) Hf0.5Zr0.5O2 with (-111) faces, 6 layers of cations thick, at its crystal's own lattice, with both faces ended alike, doped with 1 × (2 Y for Hf and 1 O vacancy) in the cell. What changes is the ending.", "A free film of monoclinic (P2₁/c) Hf0.5Zr0.5O2 with (-111) faces, 6 layers of cations thick, at its crystal's own lattice, bare, doped with 1 × (2 Y for Hf and 1 O vacancy) in the cell. What changes is the cell, in which a larger one dilutes the dopants.", "A free film of Hf0.5Zr0.5O2, 6 layers of cations thick, with 4 in each, at its crystal's own lattice, doped with 1 × (2 Y for Hf and 1 O vacancy) in the cell. What changes is the phase and its face."], "method": "Plane-wave PAW DFT in VASP 6.6.1, with static nuclei and a 600 eV cutoff, on a neutral periodic film of Zr12Hf10Y2O47 with 14 Å of vacuum and a dipole correction. It was cut from the crystal's r²SCAN+rVV10 structure (indexed on a cell of 5.107, 5.209 and 5.268 Å at 90.0°, 99.2° and 90.0°), with a face of 6.726 × 7.295 Å at 63.6°. Hf and Zr fill alternate planes, which cross the film. Energies are on a 1×2 k-mesh that is shifted off Γ. Levels are on a 2×2 one with Γ, which can miss a band's edge, and so are HSE06's energies, as differences from r²SCAN+rVV10's. One-shot HSE06 is HSE06's energy and levels on r²SCAN+rVV10's orbitals, without self-consistency. There is no vibrational energy, substrate or electrode. The cell has 24 cation sites, 4 in each layer, so the dopants aren't dilute. At each depth the learned potential PET-MAD, with an electrostatic term of ours, searched their sites and surroundings, from the undoped film's r²SCAN+rVV10 structure. The dopants stay in the named layers of cations, or for an anion beside them, and anything that only balances their charge may lie about a layer further. The middle is only 2 layers under a face's, so it isn't the bulk. It is both central layers, which dopants may share, so the sign of the vacuum's step there can depend on which the search took. A dopant may also take a Zr's place, and that Zr then takes a nearby Hf's in its layer. r²SCAN+rVV10 relaxed the lowest few, with every atom free and steps from PET-MAD, and the other functionals' values are single points on the lowest that keeps the phase, or failing that the lowest. For the solution energy the undoped film takes up 2 cations of bixbyite Y2O3 and gives off 2 cations of monoclinic HfO2. By our own mark, a doped film keeps its phase if the bonds of the half of its cations that lie furthest from the dopants are, as vectors, within 0.16 Å of the undoped film's on average.", "known_errors": ["r²SCAN+rVV10's segregation energies, against 4 estimated from annealed surfaces (Y in ZrO2 and Al2O3, Ca in MgO and Mg in Al2O3): 143% off on average (our mark is 50%), and 3 are too large in size; 4 of 4 have the right sign. This missed our marks. Their trends across dopants, and the solution energies, are unchecked.", "The crystals' ionisation energies in HSE06, one-shot or self-consistent, against 9 from photoemission on oxides and GaN: 7% off on average (our mark is 10%), and 3 are too large in size; the changes between them are 71% off (mark 50%), and 24 of 27 go the right way. This missed our marks.", "A search with twice the effort, from another seed, found a lower form, by over 0.05 eV a cell, in 3 of 35 of the dopants' depths that keep their phase. The largest gain was 1.05 eV a cell, or 70% of their mean solution energy.", "In PBEsol, Quantum ESPRESSO's energies for each area differ from VASP's by 1.1% on average, in 82 of our bare films.", "On average over the 306 of our bare Hf0.5Zr0.5O2 films that had both, one-shot HSE06 differs from self-consistent HSE06 by 0.2% in the energy for each area, +0.05 eV (+0.6%) in the ionisation energy and +0.13 eV (+2.4%) in the gap.", "A dopant's own empty level may be further off. One-shot gaps are wider than self-consistent ones by 10% in TiO2, 32% in CeO2, and within 5% of them in our other compounds that had both.", "A doped film often has several nearly tied forms, and which is lowest can change the vacuum's step by 1 eV, or as much as its whole size."], "doubts": ["Some of these results are doubtful; see the notes after them."], "thickness_at_the_crystal's_density_nm": 1.89, "segregation_energy_eV_per_Y": {"about": "The film's energy with the dopants there, over that with them in its middle.", "in the top layer": {"r²SCAN+rVV10": -1.122, "r²SCAN": -1.085, "PBEsol": -1.032, "LDA": -1.073, "one-shot HSE06": -1.061, "methods_agree_on_the_sign": "yes"}, "in the second layer": {"r²SCAN+rVV10": -0.533, "r²SCAN": -0.503, "PBEsol": -0.507, "LDA": -0.587, "one-shot HSE06": -0.512, "methods_agree_on_the_sign": "yes"}}, "about_the_edges": "Against the vacuum beside each face. The film's own edges are its last filled and first empty levels, wherever in the film they lie.", "the_undoped_film's_own_edges_eV": {"r²SCAN+rVV10": {"top": {"ionisation_energy": 6.82, "electron_affinity": 2.87}, "bottom": {"ionisation_energy": 6.84, "electron_affinity": 2.89}, "gap": 3.95}, "one-shot HSE06": {"top": {"ionisation_energy": 7.57, "electron_affinity": 2.43}, "bottom": {"ionisation_energy": 7.59, "electron_affinity": 2.44}, "gap": 5.15}}, "about_the_sites": "Coordinations are Hoppe's effective ones, with their weighted bond lengths, and charges are Bader's. A vacancy's place is the undoped film's O site that is left over when the others are paired with the doped film's anions. Those often move so that two or more sites share the vacancy, and another of them, a few Å away, could then as well have been given.", "with_the_dopants": {"in the top layer": {"search": "PET-MAD relaxed 802 starts, of which 1 left the phase, and r²SCAN+rVV10 relaxed 2. Of PET-MAD's starts, 6 came from the forms that like dopants or hosts take. The others ended +0.28 eV from this one.", "r²SCAN+rVV10_change_in_the_bonds_far_from_them_A": 0.0, "that_change_in_each_layer_from_the_top_A": [0.45, 0.08, 0.02, 0.01, 0.0, 0.0], "solution_energy_eV_per_Y": {"r²SCAN+rVV10": -0.374, "r²SCAN": -0.328, "PBEsol": -0.333, "LDA": -0.405, "one-shot HSE06": -0.333, "methods_agree_on_the_sign": "yes"}, "change_from_the_undoped_film_in_the_top's_vacuum_over_the_bottom's_eV": {"r²SCAN+rVV10": -1.11, "r²SCAN": -1.11, "PBEsol": -1.07, "LDA": -1.07}, "the_film's_own_edges_eV": {"r²SCAN+rVV10": {"top": {"ionisation_energy": 5.71, "electron_affinity": 1.79}, "bottom": {"ionisation_energy": 6.83, "electron_affinity": 2.91}, "gap": 3.92}, "one-shot HSE06": {"top": {"ionisation_energy": 6.46, "electron_affinity": 1.45}, "bottom": {"ionisation_energy": 7.59, "electron_affinity": 2.57}, "gap": 5.02}}, "r²SCAN+rVV10_sites": [{"what": "Y", "depth_under_the_top_layer_A": -0.26, "coordination": 5.9, "bond_A": 2.289, "bader_charge_e": 2.24}, {"what": "Y", "depth_under_the_top_layer_A": -0.38, "distances_to_those_before_A": [3.5], "coordination": 5.0, "bond_A": 2.217, "bader_charge_e": 2.22}, {"what": "O vacancy", "depth_under_the_top_layer_A": -1.2, "distances_to_those_before_A": [3.75, 2.13]}]}, "in the second layer": {"search": "PET-MAD relaxed 951 starts, of which 2 left the phase, and r²SCAN+rVV10 relaxed 1. Of PET-MAD's starts, 11 came from the forms that like dopants or hosts take.", "r²SCAN+rVV10_change_in_the_bonds_far_from_them_A": 0.06, "that_change_in_each_layer_from_the_top_A": [0.81, 0.42, 0.18, 0.09, 0.05, 0.03], "solution_energy_eV_per_Y": {"r²SCAN+rVV10": 0.216, "r²SCAN": 0.253, "PBEsol": 0.191, "LDA": 0.081, "one-shot HSE06": 0.215, "methods_agree_on_the_sign": "yes"}, "change_from_the_undoped_film_in_the_top's_vacuum_over_the_bottom's_eV": {"r²SCAN+rVV10": -0.77, "r²SCAN": -0.77, "PBEsol": -0.71, "LDA": -0.71}, "the_film's_own_edges_eV": {"r²SCAN+rVV10": {"top": {"ionisation_energy": 6.04, "electron_affinity": 2.17}, "bottom": {"ionisation_energy": 6.82, "electron_affinity": 2.95}, "gap": 3.87}, "one-shot HSE06": {"top": {"ionisation_energy": 6.79, "electron_affinity": 1.69}, "bottom": {"ionisation_energy": 7.57, "electron_affinity": 2.47}, "gap": 5.09}}, "r²SCAN+rVV10_sites": [{"what": "Y", "depth_under_the_top_layer_A": 3.05, "coordination": 6.6, "bond_A": 2.261, "bader_charge_e": 2.23}, {"what": "Y", "depth_under_the_top_layer_A": 2.88, "distances_to_those_before_A": [3.38], "coordination": 6.7, "bond_A": 2.276, "bader_charge_e": 2.23}, {"what": "O vacancy", "depth_under_the_top_layer_A": -0.39, "distances_to_those_before_A": [4.64, 4.75]}]}, "in the middle": {"search": "PET-MAD relaxed 949 starts, of which 9 left the phase, and r²SCAN+rVV10 relaxed 3. Of PET-MAD's starts, 9 came from the forms that like dopants or hosts take. The others ended +0.00 and +0.09 eV from this one.", "r²SCAN+rVV10_change_in_the_bonds_far_from_them_A": 0.06, "that_change_in_each_layer_from_the_top_A": [0.01, 0.01, 0.06, 0.48, 0.25, 0.17], "solution_energy_eV_per_Y": {"r²SCAN+rVV10": 0.749, "r²SCAN": 0.757, "PBEsol": 0.698, "LDA": 0.667, "one-shot HSE06": 0.728, "methods_agree_on_the_sign": "yes"}, "change_from_the_undoped_film_in_the_top's_vacuum_over_the_bottom's_eV": {"r²SCAN+rVV10": 0.43, "r²SCAN": 0.43, "PBEsol": 0.38, "LDA": 0.39}, "the_film's_own_edges_eV": {"r²SCAN+rVV10": {"top": {"ionisation_energy": 6.89, "electron_affinity": 3.41}, "bottom": {"ionisation_energy": 6.47, "electron_affinity": 2.99}, "gap": 3.48}, "one-shot HSE06": {"top": {"ionisation_energy": 7.64, "electron_affinity": 2.98}, "bottom": {"ionisation_energy": 7.22, "electron_affinity": 2.57}, "gap": 4.65}}, "r²SCAN+rVV10_sites": [{"what": "Y", "depth_under_the_top_layer_A": 9.4, "coordination": 6.0, "bond_A": 2.242, "bader_charge_e": 2.23}, {"what": "Y", "depth_under_the_top_layer_A": 9.24, "distances_to_those_before_A": [3.56], "coordination": 6.8, "bond_A": 2.295, "bader_charge_e": 2.24}, {"what": "O vacancy", "depth_under_the_top_layer_A": 9.74, "distances_to_those_before_A": [1.96, 3.68]}]}}, "r²SCAN+rVV10_structure_with_the_dopants_in_the_top_layer": {"cell_A": [[6.726, 0.0, 0.0], [3.239, 6.537, 0.0], [0.0, 0.0, 31.9]], "fractional_positions": {"O": "0.3493 0.4913 0.7812; 0.8316 0.9659 0.7802; 0.1053 0.1563 0.7718; 0.8142 0.5516 0.7634; 0.4870 0.1634 0.7292; 0.0474 0.6912 0.7205; 0.4371 0.7951 0.7158; 0.7942 0.2294 0.6932; 0.1481 0.3489 0.6809; 0.7115 0.8741 0.6713; 0.3948 0.5173 0.6580; 0.1211 0.8931 0.6471; 0.7960 0.5434 0.6317; 0.3571 0.0672 0.6267; 0.7166 0.1840 0.6140; 0.0992 0.5876 0.5915; 0.4560 0.7159 0.5815; 0.0120 0.2408 0.5746; 0.6999 0.8856 0.5608; 0.4228 0.2606 0.5465; 0.1010 0.9104 0.5331; 0.6631 0.4334 0.5268; 0.0164 0.5564 0.5144; 0.4037 0.9545 0.4941; 0.7614 0.0823 0.4824; 0.3175 0.6077 0.4754; 0.0040 0.2527 0.4616; 0.7267 0.6267 0.4472; 0.4057 0.2772 0.4344; 0.9675 0.8001 0.4281; 0.3219 0.9237 0.4159; 0.7056 0.3235 0.3947; 0.0683 0.4475 0.3837; 0.6207 0.9761 0.3767; 0.3114 0.6182 0.3634; 0.0319 0.9958 0.3488; 0.7140 0.6452 0.3355; 0.2719 0.1691 0.3286; 0.6275 0.2807 0.3164; 0.0209 0.6863 0.2968; 0.3725 0.8218 0.2859; 0.9245 0.3476 0.2796; 0.6066 0.9886 0.2562; 0.3385 0.3491 0.2455; 0.0305 0.0219 0.2358; 0.5709 0.5316 0.2327; 0.9459 0.6613 0.2188", "Y": "0.1924 0.8265 0.7646; 0.7144 0.2930 0.7608", "Zr": "0.1655 0.3795 0.7483; 0.7134 0.8358 0.7373; 0.0400 0.6537 0.6534; 0.9918 0.2061 0.6428; 0.3414 0.0239 0.5569; 0.3017 0.5737 0.5425; 0.6466 0.3897 0.4576; 0.6042 0.9394 0.4443; 0.9511 0.7588 0.3589; 0.9079 0.3107 0.3457; 0.2492 0.1255 0.2634; 0.2007 0.6759 0.2458", "Hf": "0.5147 0.2096 0.6641; 0.4713 0.7594 0.6511; 0.8154 0.5754 0.5645; 0.7760 0.1252 0.5512; 0.1217 0.9428 0.4657; 0.0797 0.4930 0.4523; 0.4253 0.3094 0.3675; 0.3887 0.8553 0.3528; 0.7370 0.6751 0.2642; 0.6896 0.2336 0.2551"}}, "notes_on_the_results": {"doubts": ["With the dopants in the second layer, the O vacancy has ended at or partly at the top face, so the values there include its own segregation."]}, "run_times": ["a crystal's r²SCAN+rVV10 relaxation in VASP, with steps from PET-MAD, 2 runs (12 atoms): 255 to 473 s each on 16 vCPUs (AMD EPYC).", "a search of the faces with the learned potential PET-MAD, 2 runs (72 atoms): 281 to 416 s each on 16 vCPUs (AMD EPYC, Intel Xeon).", "a film's r²SCAN+rVV10 relaxation in VASP, with steps from PET-MAD, 7 runs (71 to 72 atoms): 848 to 1,836 s each on 16 vCPUs (AMD EPYC).", "a search of the dopants' sites with the learned potential PET-MAD, 12 runs (71 atoms): 309 to 528 s each on 32 vCPUs (AMD EPYC, Intel Xeon).", "a search of the dopants' sites with the learned potential PET-MAD, 6 runs (71 atoms): 34 to 86 s each on 8 vCPUs (AMD EPYC, Intel Xeon).", "a film's single points in VASP, in r²SCAN+rVV10, r²SCAN, PBEsol and the LDA, with Bader's charges by critic2, 4 runs (71 to 72 atoms): 1,392 to 1,566 s each on 16 vCPUs (AMD EPYC).", "a film's one-shot HSE06 single point in VASP, after one in r²SCAN+rVV10, 4 runs (71 to 72 atoms): 952 to 1,666 s each on 32 vCPUs (AMD EPYC).", "a crystal's single points in VASP, in r²SCAN+rVV10, r²SCAN, PBEsol and the LDA, with Bader's charges by critic2 (12 atoms): 233 s on 8 vCPUs (AMD EPYC).", "a crystal's one-shot HSE06 single point in VASP, after one in r²SCAN+rVV10, 2 runs (12 atoms): 135 to 269 s each on 8 vCPUs (AMD EPYC).", "a crystal's r²SCAN+rVV10 relaxation in VASP, with steps from PET-MAD (40 atoms): 1,171 s on 32 vCPUs (AMD EPYC).", "a crystal's single points in VASP, in r²SCAN+rVV10, r²SCAN, PBEsol and the LDA, with Bader's charges by critic2 (40 atoms): 1,337 s on 32 vCPUs (AMD EPYC).", "a crystal's one-shot HSE06 single point in VASP, after one in r²SCAN+rVV10 (40 atoms): 751 s on 16 vCPUs (AMD EPYC).", "a crystal's single points in VASP, in r²SCAN+rVV10, r²SCAN, PBEsol and the LDA, with Bader's charges by critic2 (12 atoms): 176 s on 16 vCPUs (AMD EPYC)."]}